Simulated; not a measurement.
{"formula": "ZnB4O7", "space_group": "Cmcm", "property": "lattice thermal conductivity", "of": {"temperature_K": 300}, "method": {"name": "the phonons' Boltzmann equation with three-phonon, four-phonon and isotope scattering, and wave-like tunnelling between branches, on forces from r²SCAN", "program": "The DFT code, phono3py 4.13 and FourPhonon 1.3, with our own scripts for the force constants", "known_error": "In our test of r²SCAN near 300 K on 44 crystals that are bonded in three dimensions, it lay typically 13% above single crystals' measured values and 50% above polycrystals', and one in ten was off by a factor of 2."}, "notes": ["The crystal is taken as perfectly ordered, and any mixing of its elements on one kind of site, as in a solid solution, would usually lower the conductivity, and greatly if their masses differ widely.", "The conductivity is a mean over directions, for the perfect lattice as it is at 0 K, whether or not that survives to this temperature.", "The force constants were fitted to the forces in 58 randomly displaced supercells, with Born charges found by perturbation theory with r²SCAN.", "The strongest bonds set the cubic forces' share, which says little of a loosely held atom.", "The carriers' medians are weighted by the heat that each mode carries, and that of the free path needn't be the product of the other two. These medians follow whichever modes still carry the heat, so more scattering can raise them.", "Branches are counted from the lowest at each wavevector.", "The phonons' mesh has 294 wavevectors, and a listed mode's share of the heat is that of all its equivalent wavevectors together. The modes nearest Γ also stand for the longer waves that the mesh misses, so their shares, and those of the lowest frequencies, depend on the mesh.", "Tunnelling between branches is in the conductivity, and is left out of the shares of the heat and of the medians.", "The grains' walls are taken to scatter every phonon. The values by axis within one grain have the bulk crystal's tunnelling.", "An element's sites are numbered in the order in which the structure lists them.", "Wavevectors q are in the reciprocal axes of the conventional cell.", "The remaining notes are on the crystal's structure and ground state.", "A real form can lie above another if it is made at high pressure or temperature. DFT can also misrank two forms, as r²SCAN puts rutile above anatase, and hcp Co above bcc.", "The gap in r²SCAN is typically 20 to 30% too narrow, by our tests."], "structure": {"cell": {"a": 10.813, "b": 6.482, "c": 5.163}, "sites": [["Zn", "4c", 0, 0.2335, 0.25], ["B", "8e", 0.2977, 0, 0], ["B", "8g", 0.1174, 0.8079, 0.25], ["O", "4c", 0, 0.9218, 0.25], ["O", "8g", 0.2202, 0.976, 0.25], ["O", "16h", 0.1279, 0.317, 0.5219]], "relaxed_in": "r²SCAN", "starting_structure": "a calculated one from the Materials Project"}, "values": {"conductivity_W_per_m_K": 24, "conductivity_by_axis_W_per_m_K": {"a": 21, "b": 25, "c": 25}, "isotopically_pure_conductivity_W_per_m_K": 24, "conductivity_in_100_nm_grains_W_per_m_K": 11, "conductivity_by_axis_within_one_100_nm_grain_W_per_m_K": {"a": 10, "b": 10, "c": 13}, "frequency_below_which_heat_is_carried_in_100_nm_grains_cm-1": {"50%": 140, "90%": 495}, "percent_of_heat_by_the_lowest_three_branches_in_100_nm_grains": 56, "lattice_thermal_diffusivity_mm2_per_s": 8.6, "isochoric_heat_capacity_MJ_per_m3_K": 2.76, "heat_carriers": {"median_free_path_nm": 130, "median_speed_km_per_s": 5.3, "median_lifetime_ps": 20, "percent_of_heat_capacity_that_carries_half_the_heat": 0.56}, "frequency_below_which_heat_is_carried_cm-1": {"50%": 103, "90%": 322}, "percent_of_heat_by_frequency_cm-1": {"0 to 50": 10, "50 to 100": 38, "100 to 150": 30, "150 to 200": 2, "200 to 250": 4, "250 to 300": 5, "300 to 350": 2, "350 to 400": 2, "400 to 450": 1, "450 to 500": 1, "over 500": 5}, "percent_of_heat_by_branch": {"1": 26, "2": 32, "3": 20, "4": 0, "5": 1, "6": 0, "7 to 72": 20}, "modes_that_carry_the_most_heat": [{"branch": 2, "at": "q = (0, 1/7, 0)", "equivalent_wavevectors": 2, "frequency_cm-1": 46, "speed_km_per_s": 6.0, "lifetime_ps": 170, "percent_of_heat": 5.8}, {"branch": 1, "at": "q = (0, 1/7, 0)", "equivalent_wavevectors": 2, "frequency_cm-1": 40, "speed_km_per_s": 5.4, "lifetime_ps": 160, "percent_of_heat": 4.3}, {"branch": 3, "at": "q = (1/3, 0, 0)", "equivalent_wavevectors": 2, "frequency_cm-1": 106, "speed_km_per_s": 9.4, "lifetime_ps": 31, "percent_of_heat": 4.0}, {"branch": 2, "at": "q = (0, 0, 1/7)", "equivalent_wavevectors": 2, "frequency_cm-1": 57, "speed_km_per_s": 6.0, "lifetime_ps": 87, "percent_of_heat": 4.0}, {"branch": 3, "at": "q = (0, 1/7, 0)", "equivalent_wavevectors": 2, "frequency_cm-1": 70, "speed_km_per_s": 9.2, "lifetime_ps": 51, "percent_of_heat": 3.9}, {"branch": 1, "at": "q = (1/3, 1/7, 0)", "equivalent_wavevectors": 4, "frequency_cm-1": 68, "speed_km_per_s": 5.1, "lifetime_ps": 65, "percent_of_heat": 3.8}, {"branch": 2, "at": "q = (0, 1/7, 1/7)", "equivalent_wavevectors": 4, "frequency_cm-1": 69, "speed_km_per_s": 5.6, "lifetime_ps": 58, "percent_of_heat": 3.7}, {"branch": 2, "at": "q = (1/3, 0, 0)", "equivalent_wavevectors": 2, "frequency_cm-1": 55, "speed_km_per_s": 5.3, "lifetime_ps": 70, "percent_of_heat": 2.9}], "heat_capacity_weighted_anharmonic_linewidth_percent_of_frequency": 0.76, "cubic_forces_at_classical_thermal_displacements_percent_of_harmonic": 10, "four_phonon_percent_of_heat_carrying_phonons_scattering": 3, "tunnelling_percent_of_conductivity": 2}, "ground_state": {"method": "r²SCAN", "program": "dft", "energy_above_hull_meV_per_atom": 22, "magnetic_order": "none"}, "notes_on_the_results": {"notes": ["The conductivity would be 4% higher without four-phonon scattering, and unchanged in the relaxation-time approximation.", "Our own correction for the longest sound waves, which phono3py's mesh samples poorly, gives 19% of the conductivity.", "Tunnelling isn't calculated again for the mean values without four-phonon scattering, with one isotope of each element and in grains, but is held at 0.57 W/(m K).", "By the fitted force constants, the lowest optical mode at Γ is 148 cm⁻¹, moving the atoms mostly along a, with 76% of its kinetic energy on Zn and 20% on O (15% on O3); and the lowest mode of the waves that double the cell, at q = (1/2, 1/2, 0), is 138 cm⁻¹, with 75% of its kinetic energy on Zn and 18% on O.", "A separate calculation of its harmonic spectrum, by frozen waves, found no imaginary mode at its own wavevectors.", "The remaining notes are on the crystal's structure and ground state.", "The crystal lies 22 meV per atom above another structure of this formula, one from the Materials Project in space group Pbca."]}, "run_times": {"this_property": ["Drawing of randomly displaced supercells: 3 s on 4 vCPUs (AMD EPYC).", "r²SCAN single point, 46 runs: from 7 s (96 atoms, 4 k-points) to 18 s (120 atoms, 9 k-points) on 16 vCPUs (AMD EPYC), summing to 8.5 min.", "r²SCAN single point, 16 runs: from 10 s (72 atoms, 4 k-points) to 17 s (120 atoms, 2 k-points) on 4 vCPUs (AMD EPYC), summing to 3.6 min.", "r²SCAN DFPT permittivity and Born charges with their ground state (24 atoms, 75 k-points, further k-points of its own for the field's response): 11 s on 16 vCPUs (AMD EPYC).", "phono3py and FourPhonon, phonon Boltzmann transport with three-phonon scattering and randomly sampled four-phonon processes, after a fit of force constants to given forces (24 atoms, 294 three-phonon q-points): 5.2 min on 16 vCPUs (AMD EPYC).", "Together these used 3.9 vCPU-hours."]}}